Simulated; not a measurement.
{"formula": "CuBO2", "space_group": "I-42d", "property": "point defect", "of": {"defect": "O vacancy"}, "method": {"name": "DD-RSH-CAM supercell at one k-point, with the atoms held where r²SCAN left them after a search in PBEsol, and corrected for its size", "program": "VASP 6.6.1, with our DFT code for the band gap and the permittivities, and pydefect 0.10.1 for the correction", "known_error": "Seven anion vacancies' levels were 0.2 eV from measured ones on average."}, "notes": ["Charges from +2 to 0 were calculated, in a supercell of 104 atoms whose images lie 9.7 Å apart. There, at one mean-value k-point, away from Γ, VASP relaxed six defect structures with PBEsol, and then, with r²SCAN, the best at each charge that the defect held. A relaxation stops, often at its first step in the second functional, once it is predicted to gain under 4 meV more in the first or 8 meV in the second, and that gain is counted. One that runs out of steps may have up to 50 meV left. The size correction (after Kumagai and Oba) uses a static permittivity of 9.9 to 11.2 by axis.", "The remaining notes are on the crystal's structure and ground state.", "r²SCAN binds monovalent Cu in oxides too weakly against divalent Cu and the metal, by about 0.1 eV for each Cu atom in our test against measurement. So it makes Cu₂O unstable against CuO and Cu, though the real one is stable.", "r²SCAN puts Cu's and Ag's filled d levels too high, so such a compound's gap is typically 0.8 to 1.5 eV too narrow, and can close."], "caution": "Some of these results are doubtful; see the notes after them.", "values": {"host_band_gap_eV": 4.77, "stable_charges": [0], "further_charges_may_be_stable": true, "transition_levels": []}, "structure": {"cell": {"a": 4.326, "c": 6.856}, "sites": [["Cu", "4a", 0, 0, 0], ["B", "4b", 0, 0, 0.5], ["O", "8d", 0.3694, 0.25, 0.125]], "relaxed_in": "r²SCAN", "starting_structure": "a guess, made by putting other elements into a known structure and scaling its cell"}, "ground_state": {"method": "r²SCAN", "program": "our DFT code", "energy_above_hull_meV_per_atom": 232, "magnetic_order": "none"}, "notes_on_the_results": {"notes": ["VASP then ran DD-RSH-CAM on one of the defect's structures and on the perfect cell, with the atoms held. Those are the states that were stable in r²SCAN or might become so, and the hybrid hasn't tested any other charge. The valence-band top is the perfect cell's highest level, moved by r²SCAN's step from its k-point to the true top, and the gap of 4.8 eV is DD-RSH-CAM's by our DFT code. DD-RSH-CAM's share of exact exchange falls from 100% at short range to 23% at long range, which is the inverse of the crystal's electronic permittivity, and is half way between at 0.3 Å. In our tests DD-RSH-CAM gives Cu₂O its measured gap, but makes those of CuCl, CuBr and CuI 0.5 to 0.8 eV too wide.", "The defect is neutral at every Fermi level, with no level found in the gap. No positive state was found to be stable in the gap. No negative state was found to be stable in the gap.", "Counting from the valence-band top, the study from r²SCAN's energies, in HSE06's gap of 2.9 eV, has no level in the gap.", "At a charge of 0, its 2 nearest B (at first 1.49 Å away) move about 0.15 Å outwards.", "At a charge of 0, DD-RSH-CAM leaves a force of 1.0 eV/Å, net of any in the perfect cell, on an atom, so that state might gain up to some tenths of an eV by relaxing.", "No run was made at a negative charge, since the search stops where PBEsol shows no level of the defect's own for more electrons, so such a state isn't ruled out."]}, "run_times": {"this_property": ["Our DFT code, r²SCAN DFPT permittivity and Born charges with their ground state (8 atoms, 7×7×7 k-mesh, further k-points of its own for the field's response): 13 s on 16 vCPUs (AMD EPYC).", "Our DFT code, RPA@r²SCAN dielectric matrix at one q-point with its ground state (8 atoms, 2×2×2 k-mesh, 576 empty bands, 150 eV screening cutoff): 11 s on 4 vCPUs (Intel Xeon).", "Our DFT code, DD-RSH-CAM single point (8 atoms, 245 k-points): 19 min on 16 vCPUs (AMD EPYC).", "Our DFT code, DD-RSH-CAM's screened stand-in single point with band energies (8 atoms, 245 k-points, bands at 1 k-point): 16 min on 16 vCPUs (AMD EPYC).", "Our DFT code, r²SCAN single point (8 atoms, 128 k-points): 5 s on 4 vCPUs (AMD EPYC).", "Our DFT code, HSE06 single point with band energies (8 atoms, 245 k-points, bands at 1 k-point): 13 min on 16 vCPUs (AMD EPYC).", "Our DFT code, r²SCAN single point with band energies (8 atoms, 7×7×7 k-mesh, bands at 4 k-points): 8 s on 4 vCPUs (AMD EPYC).", "Our DFT code, r²SCAN DFPT Γ-point phonons, permittivity and Born charges with their ground state (8 atoms, 7×7×7 k-mesh, further k-points of its own for the field's response): 22 s on 16 vCPUs (AMD EPYC).", "pydefect, finite-size charge corrections, 3 runs: 2 s each on 4 vCPUs (AMD EPYC), summing to 6 s.", "Its runs, timed or not, include those on the perfect crystal, and the semilocal search for the defect's structures."]}}